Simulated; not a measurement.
{"material": "amorphous SiO₂/largely crystalline HfO₂ with an oxide layer of 50% Ca and 50% Ga", "family": "dipole layers between amorphous silica and largely crystalline hafnia", "design": {"dopant": "Ca", "codopant": "Ga", "share": 50}, "added_cations_1e14_per_cm2": {"Ca": 3.63, "Ga": 3.63}, "method": "Learned potentials made this structure. NEP89 quenched the two films, and PET-MAD relaxed them, and then, with every mass set to 25 u, melted the middle of the stack at 5000 K, held it at 3200 K for 4.5 ps, cooled it to 1400 K in 9 ps and then to 100 K, and relaxed it. r²SCAN at 500 eV (PAW, Γ point, dipole correction) then relaxed it for up to 12 steps, towards 0.12 eV/Å. Atoms tagged 0 stayed where the potentials put them, and those tagged 2 moved as one body. The undoped stacks' and crystalline oxides' values were calculated beforehand in the DFT code, with the same PAW files. A threshold shift is the vacuum step of a blank, which is the same stack with a layer of HfO₂, less this stack's.", "check_against_measurements": "This method missed its check: for six elements, differences between mean shifts were 0.32 V off, where 0.25 was allowed and predicting no change gives 0.44. That supports a large change's direction, and not its size. The other quantities are unchecked. No measured shift was compared for Ca. No measured shift was compared for Ga.", "limits": "There is no silicon channel, gate metal or fixed charge, and the layer was put at the interface by hand. The potentials have no explicit long-range electrostatics. PET-MAD's energies favour large dipoles more than r²SCAN's do, so it probably exaggerates differences between layers. The slab's free faces can set its gap. The melt's height is fixed by an assumed volume for each oxide, which the added thickness mostly repeats.", "note": "This is one small glass. Its step scatters from glass to glass by 0.6 to 1.2 V, depending on the layer, so only the mean of many is a prediction. A state's shares are as the DFT code divides it among the atoms, and another division would give other shares.", "zero_of_the_shifts": "The blank only adds HfO₂ to HfO₂, which should shift nothing, yet its vacuum step lies 0.26 ± 0.05 V from that of the stack with no layer, for an unknown cause. So the zero of these shifts is unsure by about that much, and those from the blank were mostly more negative than the measured ones.", "threshold_shift_of_all_cells_V": {"mean": -0.454, "standard_error": 0.081, "cells": 127, "mean_from_the_stack_with_no_layer": -0.193}, "r2SCAN": {"vacuum_step_hafnia_less_silica_eV": -0.824, "slab_gap_eV": 4.171, "highest_filled_state_shares": {"Si": 0.05, "O": 0.94, "Hf": 0.01, "Ga": 0.0, "Ca": 0.01}, "lowest_empty_state_shares": {"Si": 0.05, "O": 0.57, "Hf": 0.14, "Ga": 0.21, "Ca": 0.03}, "threshold_shift_V": -1.151, "largest_force_left_eV_per_angstrom": 0.09, "dopants": {"Ca": {"effective_coordination_number": 4.51, "oxygen_bond_angstrom": 2.333, "share_of_its_oxygens_on_Si": 0.58, "share_of_its_oxygens_on_Hf": 0.47}, "Ga": {"effective_coordination_number": 3.88, "oxygen_bond_angstrom": 1.864, "share_of_its_oxygens_on_Si": 0.5, "share_of_its_oxygens_on_Hf": 0.43}}, "Si_O_Si_bridges": 41, "oxygens_on_one_Si": 14, "O_O_bonds": 0}, "structure_from_the_learned_potentials": {"cell_angstrom": [10.5, 10.5, 29.0], "elements": "Si Si O O O Si O Si Si O O Si O O Si O O O O O O Si O O Si Si Si Si O O O Si O O O O Si O Si O O O O O Si O O O Si O O Si O Si O O Si O O O Si O Si O O O O O Si O Si O O O O Hf O Hf O Hf O O Hf O Hf Hf O O Hf O O O Hf O Hf O Hf O O O Hf O Hf O Hf Hf O Hf O O O O O O O O O O O O Hf O O O O Hf Hf O O Hf O O O Hf Hf Hf O Hf O O Hf O O O O Ga Ca Ga Ca O O O Ca O Ca O O O Ga O O Ga", "tags": "011011000100011110110110101111011001110111111100100100111010000011000100212111112222122221121212211111221112212111212121221212121222212221112211111111111111111111", "positions_angstrom": [[5.265, 9.789, 6.421], [7.437, 5.788, 9.448], [2.216, 6.745, 12.204], [4.364, 3.748, 6.826], [8.486, 5.227, 10.587], [0.241, 8.54, 14.724], [2.082, 4.79, 7.476], [4.171, 7.804, 8.434], [0.012, 1.104, 7.148], [2.795, 0.067, 12.737], [4.382, 6.175, 8.153], [0.307, 8.926, 6.156], [2.952, 1.602, 7.631], [0.033, 3.974, 11.614], [8.017, 8.701, 11.331], [3.827, 4.364, 17.978], [7.578, 8.893, 14.33], [5.263, 8.869, 7.798], [7.775, 0.917, 14.465], [0.689, 1.365, 11.783], [6.665, 4.502, 8.946], [5.465, 7.866, 10.892], [1.767, 2.918, 9.371], [0.81, 10.486, 6.259], [8.479, 10.135, 13.852], [8.231, 9.89, 6.393], [0.875, 7.555, 11.883], [5.075, 6.306, 13.468], [4.816, 2.903, 13.688], [1.839, 8.791, 15.06], [0.596, 0.721, 8.646], [6.106, 8.522, 14.89], [2.149, 3.429, 13.088], [3.448, 6.298, 5.785], [4.139, 8.991, 5.495], [8.558, 10.053, 12.167], [1.792, 0.067, 11.55], [7.847, 2.2, 9.726], [2.056, 1.378, 8.964], [4.896, 7.432, 12.32], [9.018, 8.636, 9.973], [8.039, 7.388, 12.138], [6.326, 6.767, 10.059], [5.93, 5.168, 12.715], [10.092, 5.047, 10.459], [10.333, 2.744, 13.996], [1.498, 8.148, 5.365], [10.365, 4.466, 8.952], [0.67, 2.834, 12.627], [6.758, 9.815, 5.734], [2.825, 8.132, 7.576], [6.492, 3.017, 9.681], [8.307, 6.558, 8.245], [2.994, 7.885, 5.968], [4.128, 8.125, 9.997], [2.582, 0.476, 10.17], [5.91, 3.522, 12.697], [8.932, 0.849, 6.784], [1.046, 9.117, 11.325], [9.318, 9.075, 5.467], [3.603, 5.219, 7.046], [0.397, 2.699, 7.037], [4.455, 2.186, 7.432], [5.073, 0.924, 6.595], [5.773, 3.131, 11.146], [0.169, 6.544, 10.765], [5.297, 2.321, 8.831], [10.45, 8.149, 7.574], [1.056, 3.74, 8.146], [6.48, 9.141, 10.925], [9.045, 8.014, 8.404], [8.076, 9.159, 7.826], [2.194, 5.653, 23.575], [5.754, 9.978, 19.845], [9.189, 5.653, 23.572], [9.175, 8.543, 17.809], [4.895, 9.367, 14.255], [3.859, 5.866, 19.419], [7.901, 10.13, 17.764], [7.674, 0.472, 19.499], [9.183, 2.843, 23.631], [2.188, 0.402, 23.581], [0.44, 1.694, 23.209], [0.444, 0.441, 21.626], [8.941, 3.263, 18.401], [9.196, 9.532, 22.112], [9.194, 0.404, 23.583], [0.44, 3.167, 21.823], [3.942, 6.943, 23.208], [7.184, 2.305, 18.892], [0.05, 7.698, 13.302], [5.691, 8.092, 23.635], [7.447, 6.039, 19.491], [5.687, 0.402, 23.568], [0.179, 4.007, 15.66], [7.449, 0.435, 21.625], [2.192, 4.28, 22.104], [9.17, 4.552, 20.01], [0.454, 4.276, 17.878], [9.539, 6.942, 19.08], [5.704, 3.505, 18.07], [5.625, 7.034, 19.867], [9.187, 4.278, 22.106], [7.427, 5.689, 21.625], [0.537, 5.65, 19.528], [3.792, 0.499, 19.412], [2.147, 3.274, 16.019], [5.684, 4.282, 22.108], [2.194, 2.845, 23.632], [7.373, 7.522, 18.119], [2.192, 8.095, 23.633], [2.206, 9.809, 20.036], [3.948, 9.758, 17.907], [6.016, 8.936, 16.422], [7.446, 8.413, 21.823], [9.521, 1.68, 19.465], [5.687, 5.65, 23.586], [9.222, 9.652, 19.984], [3.929, 0.433, 21.62], [8.798, 4.645, 15.234], [5.692, 9.524, 22.104], [5.684, 2.843, 23.632], [2.203, 4.43, 19.988], [3.942, 8.409, 21.815], [4.703, 1.805, 18.254], [3.936, 1.693, 23.201], [7.916, 2.805, 15.103], [3.938, 3.157, 21.807], [5.676, 4.528, 19.908], [7.441, 6.942, 23.209], [0.444, 8.413, 21.813], [0.446, 5.69, 21.62], [7.434, 3.163, 21.813], [0.532, 0.325, 19.46], [0.444, 6.946, 23.203], [2.193, 9.531, 22.106], [3.946, 5.686, 21.624], [5.524, 8.389, 18.296], [9.353, 2.528, 16.591], [6.296, 2.837, 16.218], [7.437, 1.696, 23.204], [9.196, 8.093, 23.635], [2.036, 1.684, 18.855], [7.473, 4.704, 17.987], [4.171, 7.06, 17.788], [2.27, 3.316, 17.962], [2.251, 8.306, 17.404], [2.2, 5.47, 13.49], [5.363, 0.664, 16.26], [10.006, 7.919, 16.038], [10.006, 9.966, 14.373], [3.369, 0.981, 15.293], [9.245, 0.793, 10.323], [2.019, 6.88, 19.186], [8.266, 5.636, 13.298], [0.88, 5.517, 14.675], [6.047, 6.915, 14.619], [7.438, 3.323, 13.206], [3.16, 9.92, 14.363], [3.819, 5.67, 14.203], [0.407, 9.618, 17.928], [3.217, 2.641, 14.558]]}, "structure_after_r2SCAN": {"cell_angstrom": [10.5, 10.5, 29.0], "elements": "Si Si O O O Si O Si Si O O Si O O Si O O O O O O Si O O Si Si Si Si O O O Si O O O O Si O Si O O O O O Si O O O Si O O Si O Si O O Si O O O Si O Si O O O O O Si O Si O O O O Hf O Hf O Hf O O Hf O Hf Hf O O Hf O O O Hf O Hf O Hf O O O Hf O Hf O Hf Hf O Hf O O O O O O O O O O O O Hf O O O O Hf Hf O O Hf O O O Hf Hf Hf O Hf O O Hf O O O O Ga Ca Ga Ca O O O Ca O Ca O O O Ga O O Ga", "tags": "011011000100011110110110101111011001110111111100100100111010000011000100212111112222122221121212211111221112212111212121221212121222212221112211111111111111111111", "positions_angstrom": [[5.265, 9.789, 6.421], [7.506, 5.746, 9.459], [2.462, 6.563, 12.005], [4.364, 3.748, 6.826], [8.551, 5.139, 10.573], [0.711, 8.43, 14.67], [2.082, 4.79, 7.476], [4.171, 7.804, 8.434], [0.012, 1.104, 7.148], [3.1, -0.057, 12.601], [4.382, 6.175, 8.153], [0.307, 8.926, 6.156], [2.952, 1.602, 7.631], [0.187, 3.857, 11.584], [8.191, 8.649, 11.32], [4.473, 4.26, 17.875], [8.064, 8.688, 14.286], [5.263, 8.869, 7.798], [8.198, 0.754, 14.47], [0.91, 1.257, 11.765], [6.665, 4.502, 8.946], [5.59, 7.864, 10.872], [1.771, 2.913, 9.373], [0.81, 10.486, 6.259], [8.905, 9.988, 13.827], [8.231, 9.89, 6.393], [1.119, 7.418, 11.828], [5.381, 6.218, 13.394], [5.204, 2.838, 13.655], [2.318, 8.671, 14.928], [0.596, 0.721, 8.646], [6.548, 8.426, 14.812], [2.455, 3.309, 12.956], [3.448, 6.298, 5.785], [4.139, 8.991, 5.495], [8.818, 9.971, 12.15], [1.998, -0.049, 11.495], [7.938, 2.153, 9.482], [2.056, 1.378, 8.964], [5.08, 7.37, 12.307], [9.13, 8.639, 9.94], [8.26, 7.306, 12.07], [6.414, 6.753, 10.049], [6.27, 5.107, 12.649], [10.157, 4.974, 10.491], [10.687, 2.622, 13.982], [1.498, 8.148, 5.365], [10.365, 4.466, 8.952], [0.938, 2.746, 12.567], [6.758, 9.815, 5.734], [2.825, 8.132, 7.576], [6.584, 2.974, 9.593], [8.307, 6.558, 8.245], [2.994, 7.885, 5.968], [4.23, 8.134, 10.005], [2.67, 0.417, 10.077], [6.299, 3.462, 12.668], [8.932, 0.849, 6.784], [1.277, 8.987, 11.294], [9.318, 9.075, 5.467], [3.603, 5.219, 7.046], [0.397, 2.699, 7.037], [4.455, 2.186, 7.432], [5.073, 0.924, 6.595], [6.084, 3.013, 11.143], [0.263, 6.454, 10.792], [5.297, 2.321, 8.831], [10.45, 8.149, 7.574], [1.056, 3.74, 8.146], [6.641, 9.11, 10.97], [9.045, 8.014, 8.404], [8.076, 9.159, 7.826], [2.89, 5.517, 23.504], [6.417, 9.862, 19.797], [9.886, 5.517, 23.5], [9.806, 8.42, 17.823], [5.375, 9.32, 14.17], [4.541, 5.755, 19.344], [8.454, 9.931, 17.753], [8.338, 0.356, 19.452], [9.879, 2.707, 23.56], [2.885, 0.266, 23.51], [1.137, 1.558, 23.138], [1.141, 0.305, 21.554], [9.574, 3.124, 18.365], [9.893, 9.396, 22.04], [9.891, 0.268, 23.512], [1.136, 3.031, 21.752], [4.638, 6.806, 23.136], [7.817, 2.164, 18.822], [0.395, 7.546, 13.298], [6.388, 7.956, 23.563], [8.106, 5.899, 19.418], [6.384, 0.266, 23.496], [0.69, 3.919, 15.645], [8.146, 0.299, 21.554], [2.889, 4.144, 22.033], [9.849, 4.416, 19.948], [1.063, 4.175, 17.815], [10.177, 6.816, 19.07], [6.349, 3.378, 17.982], [6.314, 6.931, 19.814], [9.883, 4.142, 22.034], [8.124, 5.553, 21.554], [1.198, 5.537, 19.47], [4.463, 0.379, 19.357], [2.664, 3.18, 15.955], [6.381, 4.146, 22.037], [2.89, 2.708, 23.561], [8.023, 7.338, 17.992], [2.888, 7.959, 23.562], [2.884, 9.686, 19.961], [4.611, 9.658, 17.851], [6.541, 8.837, 16.333], [8.142, 8.277, 21.751], [10.171, 1.53, 19.395], [6.383, 5.514, 23.515], [9.902, 9.514, 19.902], [4.626, 0.297, 21.549], [9.296, 4.549, 15.248], [6.389, 9.388, 22.033], [6.381, 2.707, 23.561], [2.872, 4.296, 19.895], [4.639, 8.273, 21.743], [5.324, 1.703, 18.188], [4.633, 1.557, 23.13], [8.486, 2.685, 15.014], [4.635, 3.021, 21.735], [6.336, 4.409, 19.825], [8.137, 6.806, 23.138], [1.141, 8.277, 21.741], [1.142, 5.554, 21.549], [8.131, 3.027, 21.742], [1.211, 0.196, 19.385], [1.141, 6.81, 23.132], [2.89, 9.394, 22.035], [4.642, 5.55, 21.552], [6.231, 8.296, 18.248], [9.912, 2.41, 16.538], [6.865, 2.721, 16.126], [8.134, 1.56, 23.132], [9.893, 7.956, 23.564], [2.684, 1.567, 18.776], [8.129, 4.563, 17.926], [4.859, 6.966, 17.748], [2.904, 3.223, 17.91], [2.935, 8.209, 17.342], [2.548, 5.32, 13.316], [5.844, 0.577, 16.143], [10.519, 7.818, 15.998], [10.458, 9.845, 14.278], [3.81, 0.863, 15.167], [9.316, 0.854, 10.354], [2.683, 6.755, 19.107], [8.524, 5.816, 13.586], [1.304, 5.391, 14.577], [6.391, 6.823, 14.532], [7.823, 3.281, 13.196], [3.605, 9.83, 14.208], [4.129, 5.57, 14.114], [1.065, 9.488, 17.853], [3.613, 2.534, 14.468]]}, "run_times": ["melt and quench of 2 cells with the learned potential PET-MAD, 64 runs (162 atoms): 1,924 to 5,153 s each on 4 vCPUs (AMD EPYC, Intel Xeon).", "r²SCAN relaxation, 127 runs (162 atoms): 104 to 951 s each on 16 vCPUs (AMD EPYC, Intel Xeon).", "HSE06 single point, 4 runs (162 atoms): 453 to 1,264 s each on 16 vCPUs (AMD EPYC, Intel Xeon)."]}